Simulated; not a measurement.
{"formula": "Ag3BrF3", "space_group": "C2/m", "property": "band gap", "method": {"name": "HSE06, without phonons or spin–orbit coupling", "program": "dft", "known_error": "In our tests HSE06 and r²SCAN disagreed on which magnets are half-metals, as on Co₂MnSi and Co₂FeSi, and we have no test of one spin's gap against measurement."}, "notes": ["HSE06 exaggerates a metal's splitting of the spins, and can make a half-metal of one that really has no such gap, or no moments.", "The calculation keeps the crystal's symmetry, so it could miss a gap that needs orbitals or charges to order, or atoms to pair.", "The remaining notes are on the crystal's structure and ground state.", "Without a U, r²SCAN can turn an insulating oxide or halide with moments into a metal.", "r²SCAN can give a metal moments that are too large, or that the real one lacks, and can choose the wrong order."], "caution": "Some of these results are doubtful; see the notes after them.", "values": {"band_gap_eV": 0.0, "gap_of_one_spin_eV": 2.64, "sizes_of_the_largest_moments_within_atomic_spheres_μB": {"Ag": 0.21, "Br": 0.21}}, "structure": {"cell": {"a": 12.72, "b": 3.777, "c": 11.629, "beta": 114.07}, "sites": [["Ag", "4i", 0.0058, 0, 0.2696], ["Ag", "4i", 0.2332, 0, 0.1248], ["Ag", "4i", 0.3004, 0, 0.4016], ["Br", "4i", 0.3826, 0, 0.8088], ["F", "4i", 0.1587, 0, 0.4704], ["F", "4i", 0.1747, 0, 0.9016], ["F", "4i", 0.4304, 0, 0.3258]], "relaxed_in": "r²SCAN", "starting_structure": "a calculated one from the Alexandria database"}, "ground_state": {"method": "r²SCAN", "program": "dft", "energy_above_hull_meV_per_atom": 22, "band_gap_eV": 0.0, "magnetic_order": "ferromagnetic", "kind_of_order_is_decided_in_this_method": false}, "notes_on_the_results": {"notes": ["It is a half-metal in HSE06: the majority spin has a gap of 2.64 eV, with the Fermi level about 0.1 eV above the gap's lower edge.", "In r²SCAN it isn't a half-metal.", "HSE06's run for the gap ends with other moments than the ground state's: the net moment per formula unit goes from 0.62 to 1.00 μB.", "The remaining notes are on the crystal's structure and ground state.", "The magnetic order is undecided, since the lowest states are too close to rank with confidence."]}, "run_times": {"this_property": ["HSE06 single point with band energies (14 atoms, 100 k-points, bands at 12 k-points, spin-polarised): 2.1 min on 16 vCPUs (Intel Xeon).", "PBEsol+U single point (14 atoms, 15 k-points, spin-polarised): 12 s on 4 vCPUs (Intel Xeon).", "HSE06 single point (14 atoms, 100 k-points, spin-polarised): 2.0 min on 16 vCPUs (Intel Xeon).", "Together these used 66 vCPU-minutes."]}}